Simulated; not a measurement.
{"formula": "Zr4Fe3Al16", "space_group": "P4/mmm", "property": "relaxed structure and formation energy", "method": {"name": "r²SCAN", "program": "dft", "known_error": "On magnetic metals in our tests, it missed measured formation enthalpies by 0.08 eV per atom and volumes by 2% on average. Its competing phases and elements may have used any of our builds. Put on one zero, their energies agreed within 0.13 meV per atom in nine of ten, but about one magnetic run in fifty ended in another state."}, "notes": ["A learned potential took the relaxation's first steps, and DFT finished it. No distortion of lower symmetry was looked for, except any that an order of spins or orbitals brings, so the crystal may be unstable against one.", "The hull is built from a list of measured and predicted phases of these elements, in the same method. Most of those were relaxed by a learned potential and then loosely by DFT, which in a few left the potential's cell as it was.", "In our tests the cohesive energies of 22 transition metals missed by 0.4 eV per atom on average, and a compound carries its elements' errors in proportion.", "The states at the Fermi level are averaged over about 0.1 eV.", "A label such as Fe1 counts that element's sites, in the structure's order.", "The formation energy is relative to ω-Zr (lower in r²SCAN than its usual form), ferromagnetic bcc Fe and fcc Al.", "Our list of phases has no other structure of this formula, so none was compared.", "r²SCAN puts the magnetic metals Cr, Fe and Co too low in energy beside many of their compounds, so one that has been made can seem unstable, most of all where that element is among its competing phases. In our tests, the formation energies of CoSb, Co₂P, Zr₂Co, HfCo₂, FeGe, FeSi and Cr₃Si lay about 0.1 to 0.2 eV per atom above measured ones, but those of Pt's alloys with Cr or Fe (CrPt₃, FePt, FePt₃ and Fe₃Pt) lay about as far below.", "r²SCAN can give a metal moments that are too large, or that the real one lacks, and can choose the wrong order."], "caution": "Some of these results are doubtful; see the notes after them.", "values": {"formation_energy_eV_per_atom": -0.379, "energy_above_hull_meV_per_atom": 79, "cohesive_energy_eV_per_atom": 4.48, "band_gap_eV": 0.0, "states_at_fermi_level_per_eV_per_atom": 0.36, "unenhanced_sommerfeld_coefficient_mJ_per_K2_per_mol_of_atoms": 0.84, "density_g_per_cm3": 4.28, "volume_Å3_per_atom": 16.25, "magnetic_order": "antiferromagnetic", "kind_of_order_is_decided_in_this_method": false, "net_moment_μB_per_formula_unit": 0.0, "dimensions_of_bonding": 3, "is_polar": false, "nearest_neighbours_Å": {"Fe–Al": 2.29, "Al–Al": 2.57, "Zr–Al": 2.93}, "neighbours": {"Zr": "12 Al (6 at 2.93, 2 at 2.94 and 4 at 2.95 Å) and 1 Fe at 3.35 Å", "Fe1": "6 Al (4 at 2.29 and 2 at 2.31 Å) [octahedron]", "Fe2": "8 Al at 2.44 Å and 2 Zr at 3.35 Å", "Al1 and Al3": "1 Fe at 2.29 to 2.31 Å, 4 Al at 2.62 to 2.80 Å and 4 Zr at 2.94 to 2.95 Å", "Al2": "8 Al (4 at 2.80 and 4 at 2.91 Å) and 4 Zr at 2.93 Å [cuboctahedron]", "Al4": "2 Fe at 2.44 Å, 7 Al at 2.57 to 2.95 Å and 2 Zr at 2.93 Å"}, "lowest_mixture_of_other_formulas": [{"formula": "ZrAl3", "space_group": "I4/mmm", "share_of_atoms": 0.571, "formation_energy_eV_per_atom": -0.525, "structure_is_from": "the Materials Project"}, {"formula": "ZrFe4Al8", "space_group": "I4/mmm", "share_of_atoms": 0.406, "formation_energy_eV_per_atom": -0.379, "structure_is_from": "the Materials Project"}, {"formula": "Fe4Al13", "space_group": "C2/m", "share_of_atoms": 0.023, "formation_energy_eV_per_atom": -0.221, "structure_is_from": "the Materials Project"}], "energy_above_that_mixture_meV_per_atom": 79}, "structure": {"cell": {"a": 5.859, "c": 10.886}, "sites": [["Zr", "4i", 0, 0.5, 0.1919], ["Fe", "1a", 0, 0, 0], ["Fe", "2e", 0, 0.5, 0.5], ["Al", "2g", 0, 0, 0.2124], ["Al", "2h", 0.5, 0.5, 0.1927], ["Al", "4j", 0.2765, 0.2765, 0], ["Al", "8r", 0.252, 0.252, 0.3821]], "relaxed_in": "r²SCAN", "before_relaxation": {"source": "a calculated one from the Alexandria database", "space_group": "P4/mmm", "cell": {"a": 5.885, "c": 10.926}, "sites": [["Zr", "4i", 0, 0.5, 0.1936], ["Fe", "1a", 0, 0, 0], ["Fe", "2e", 0, 0.5, 0.5], ["Al", "2g", 0, 0, 0.2123], ["Al", "2h", 0.5, 0.5, 0.1927], ["Al", "4j", 0.2761, 0.2761, 0], ["Al", "8r", 0.2517, 0.2517, 0.3827]]}}, "notes_on_the_results": {"notes": ["The magnetic order is undecided, since the lowest states are too close to rank with confidence."]}, "run_times": {"relaxation_and_ground_state": ["The learned potential PET-OMat, first guess at the structure, which DFT may not use (23 atoms): 7 s on 4 vCPUs (AMD EPYC).", "r²SCAN single point, 3 runs (23 atoms): from 13 s (128 k-points, light settings) to 26 s (36 k-points, spin-polarised) on 4 vCPUs (AMD EPYC), summing to 60 s.", "r²SCAN single point, 19 runs (spin-polarised): from 7 s (23 atoms, 100 k-points, light settings) to 92 s (46 atoms, 144 k-points) on 16 vCPUs (AMD EPYC), summing to 8.8 min.", "r²SCAN relaxation, 6 runs (spin-polarised): from 17 s (23 atoms, 100 k-points, 5 steps) to 58 s (46 atoms, 50 k-points, 7 steps) on 16 vCPUs (AMD EPYC), summing to 2.9 min.", "r²SCAN single point (46 atoms, 144 k-points, spin-polarised): 5.9 min on 16 vCPUs (AMD EPYC).", "r²SCAN single point with band energies (46 atoms, 144 k-points, bands at 76 k-points, spin-polarised): 2.2 min on 16 vCPUs (AMD EPYC).", "Together these used 5.4 vCPU-hours."]}}